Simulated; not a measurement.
{"formula": "Cs4USe5", "space_group": "I4", "property": "effective masses", "method": {"name": "r²SCAN+rVV10 without spin–orbit coupling or phonons, as the bare bands' conductivity masses, averaged over each edge's carriers at 300 K", "program": "The DFT code and BoltzTraP2 26.3.1"}, "notes": ["A carrier's mass is the harmonic mean over directions.", "The distance to the next band is the least at one k-point, among the states within 0.1 eV of the edge.", "A density-of-states mass gives the effective density of states at 300 K, and can lie under the conductivity mass where a band isn't parabolic.", "Values are capped at 50 mₑ. A heavier mass is only rough, and the interpolation's noise can make it far too light.", "In reality an actinide's 5f bands are much changed by spin–orbit coupling and by correlation, which are left out, so the figures for any edge that is made of them are only a rough guide.", "Coordinates of k are in the reciprocal axes of the conventional cell.", "The remaining notes are on the crystal's structure and ground state.", "With spin–orbit coupling a gap in r²SCAN+rVV10 is usually too narrow, so it needn't be nearer the real one than the gap without."], "caution": "Some of these results are doubtful; see the notes after them.", "values": {"electron_mass_mₑ": "over 50", "electron_masses_by_direction_mₑ": {"in the ab plane": "over 50", "along c": "over 50"}, "electron_density_of_states_mass_mₑ": 31, "effective_density_of_conduction_states_at_300_K_per_cm3": 4.2e+21, "conduction_bottom_at": "zone-boundary point k = (1, 0, 0)", "distance_to_the_next_conduction_band_eV": 0.09, "hole_mass_mₑ": 5.5, "hole_masses_by_direction_mₑ": {"in the ab plane": 4.3, "along c": 12}, "hole_density_of_states_mass_mₑ": 4.7, "effective_density_of_valence_states_at_300_K_per_cm3": 2.5e+20, "valence_top_at": "zone-boundary point k = (1, 0, 0)", "distance_to_the_next_valence_band_eV": 0.52}, "structure": {"cell": {"a": 10.685, "c": 6.951}, "sites": [["Cs", "8c", 0.0788, 0.3116, 0], ["U", "2a", 0, 0, 0.468], ["Se", "2a", 0, 0, 0.0905], ["Se", "8c", 0.0886, 0.2304, 0.5026]], "relaxed_in": "r²SCAN+rVV10", "starting_structure": "a calculated one from the Open Quantum Materials Database"}, "ground_state": {"method": "r²SCAN+rVV10", "program": "dft", "energy_above_hull_meV_per_atom": 76, "magnetic_order": "none"}, "notes_on_the_results": {"notes": ["Electrons, whose edge lies at the zone-boundary point k = (1, 0, 0): 1600 mₑ in the ab plane and 290 along c, with a harmonic mean of 640. Their density-of-states mass, with all bands and valleys, is 30.6 mₑ. At the edge's own wavevector, the next band lies 0.23 eV higher. Among the states within 0.1 eV of the edge, that vertical distance falls to about 0.09 eV.", "HSE06 puts the conduction bottom near k = (0, 0, 0.4), so the electrons' masses may differ from these.", "The remaining notes are on the crystal's structure and ground state.", "Another structure of this formula, one built by analogy with a form of K₄UO₅, in space group P-1, lies 54 meV per atom below the crystal.", "At its size, the gap in r²SCAN+rVV10 is typically 20 to 40% too narrow, by our tests, and can be under half the real one."], "on_the_method": {"known_error": "We have no test on bands as narrow as its electrons' and holes', whose masses depend strongly on the functional, and whose real carriers often hop as small polarons."}}, "run_times": {"this_property": ["r²SCAN+rVV10 single point with band energies, 4 runs (10 atoms, 81 k-points): from 16 s (bands at 28 k-points) to 63 s (bands at 320 k-points) on 16 vCPUs (Intel Xeon), summing to 2.7 min.", "BoltzTraP2, band interpolation and Boltzmann transport (10 atoms, 6 bands, 167 irreducible k-points): 4 s on 4 vCPUs (AMD EPYC).", "Together these used 43 vCPU-minutes."]}}